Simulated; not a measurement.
{"material": "Ir(111) on C-ended WC(0001) (tungsten carbide structure)", "family": "metal films on ceramics with which they would react", "design": {"metal": "Ir(111)", "substrate": "WC(0001):C"}, "interface": "Ir(111) on C-ended WC(0001) (tungsten carbide structure)", "metal_structure": "fcc", "model": "A clean film on a clean face, at 0 K. It is strained to a common cell with at least six of its atoms to a layer, and never to a smaller one or a multiple of that, even where the two lattices match, so it usually meets the face at many different sites. The work of adhesion is the work to part them, or twice the metal's surface energy if that is less. The contact angle follows from it by the Young–Dupré equation.", "method": "r²SCAN+rVV10 with PAW at 450 eV, in the DFT code. The learned potential PET-MAD searched for the face's reconstruction and the film's placing, and DFT relaxed the lowest that it found, with the ceramic's lower half held and the film's outer layers rigid. There is no dipole correction. Each material's crystal and surface energy, and an insulator's band edges, were calculated once beforehand, and aren't among this design's timed runs.", "check_against_measurements": {"summary": "This method failed its check. On 45 pairs that would react, changes in the work of adhesion were 1.3 J/m² from those of liquid drops, mostly read at second hand, where 0.45 was allowed and predicting none gives 0.94. Under half of the large changes had the right sign. The drops' works were divided by 0.78, for temperature. A real drop lies on the products of its reaction, while this film lies on the unreacted crystal. The angle was not scored, and the height and any barrier are unchecked.", "properties": {}}, "known_limit": "The work to part is the strained film's, while the metal's surface energy is the unstrained one. The contact angle, the cap on the work of adhesion and any interface energy therefore mix the two, and may be biased where the strain changes the film's area by over 5%, as it does in this cell. The size of that bias wasn't calculated.", "work_of_adhesion_J_per_m2": 5.67, "work_to_part_J_per_m2": 5.67, "work_to_part_before_sides_relax_J_per_m2": 7.03, "work_to_part_by_PET_MAD_J_per_m2": 5.48, "given_back_as_sides_relax_J_per_m2": {"film": 0.4, "ceramic": 0.96}, "contact_angle_degrees": 18, "metal_surface_energy_J_per_m2": 2.91, "ceramic_surface_energy_mean_of_both_faces_J_per_m2": 5.39, "first_layer_above_highest_ceramic_atom_angstrom": 1.45, "first_layer_to_nearest_ceramic_atom": {"Ir–W": {"least_angstrom": 2.79, "mean_angstrom": 3.0, "film_atoms": 13, "film_atoms_near_the_least": 11, "near_means_within_angstrom": 0.35}, "Ir–C": {"least_angstrom": 1.93, "mean_angstrom": 2.0, "film_atoms": 13, "film_atoms_near_the_least": 13, "near_means_within_angstrom": 0.35}}, "in_the_top_angstrom_of_a_cell_of_the_bare_face": "1 C", "area_angstrom2": 87.8, "film_principal_strains": [0.03, 0.03], "angle_as_laid_between_film_shortest_in_plane_bond_and_face_shortest_repeat_degrees": 16.1, "k_mesh": [3, 3, 1], "structure_relaxed_by_PET_MAD": {"cell_angstrom": [[-8.72, -5.035, 0.0], [0.0, -10.069, 0.0], [0.0, 0.0, 26.241]], "elements": ["W", "W", "W", "W", "W", "W", "W", "W", "W", "W", "W", "W", "C", "C", "C", "C", "C", "C", "C", "C", "C", "C", "C", "C", "W", "W", "W", "W", "W", "W", "W", "W", "W", "W", "W", "W", "C", "C", "C", "C", "C", "C", "C", "C", "C", "C", "C", "C", "W", "W", "W", "W", "W", "W", "W", "W", "W", "W", "W", "W", "C", "C", "C", "C", "C", "C", "C", "C", "C", "C", "C", "C", "Ir", "Ir", "Ir", "Ir", "Ir", "Ir", "Ir", "Ir", "Ir", "Ir", "Ir", "Ir", "Ir", "Ir", "Ir", "Ir", "Ir", "Ir", "Ir", "Ir", "Ir", "Ir", "Ir", "Ir", "Ir", "Ir", "Ir", "Ir", "Ir", "Ir", "Ir", "Ir", "Ir", "Ir", "Ir", "Ir", "Ir", "Ir", "Ir", "Ir", "Ir", "Ir", "Ir", "Ir", "Ir", "Ir", "Ir", "Ir", "Ir", "Ir", "Ir", "Ir"], "positions_angstrom": [[-7.267, -12.587, 5.5], [-5.814, -10.07, 5.5], [-7.267, -7.552, 5.5], [-2.907, -10.07, 5.5], [-4.36, -7.552, 5.5], [-5.814, -5.035, 5.5], [-1.454, -7.552, 5.5], [-2.907, -5.035, 5.5], [-4.36, -2.518, 5.5], [-0.0, -5.035, 5.5], [-1.454, -2.518, 5.5], [-0.0, -0.0, 5.5], [-7.267, -10.908, 6.859], [-5.814, -8.391, 6.859], [-7.267, -5.874, 6.859], [-2.907, -8.391, 6.859], [-4.36, -5.874, 6.859], [-5.814, -3.357, 6.859], [-1.454, -5.874, 6.859], [-2.907, -3.357, 6.859], [-4.36, -10.908, 6.859], [-0.0, -3.357, 6.859], [-1.454, -0.839, 6.859], [-0.0, -8.391, 6.859], [-7.267, -12.586, 8.296], [-5.813, -10.069, 8.296], [-7.267, -7.552, 8.296], [-2.907, -10.069, 8.296], [-4.36, -7.552, 8.296], [-5.813, -5.034, 8.296], [-1.453, -7.552, 8.296], [-2.907, -5.034, 8.296], [-4.36, -2.517, 8.296], [0.0, -5.034, 8.296], [-1.453, -2.517, 8.296], [0.0, 0.0, 8.296], [-7.244, -10.905, 9.697], [-5.799, -8.382, 9.72], [-7.28, -5.867, 9.728], [-2.908, -8.409, 9.707], [-4.385, -5.881, 9.694], [-5.824, -3.357, 9.713], [-1.449, -5.889, 9.667], [-2.922, -3.342, 9.673], [-4.368, -10.91, 9.721], [0.029, -3.344, 9.679], [-1.45, -0.824, 9.709], [0.004, -8.403, 9.715], [-7.282, -12.553, 11.182], [-5.798, -10.049, 11.168], [-7.228, -7.533, 11.19], [-2.915, -10.101, 11.184], [-4.318, -7.546, 11.19], [-5.829, -5.027, 11.182], [-1.454, -7.548, 11.151], [-2.904, -5.026, 11.095], [-4.38, -12.599, 11.184], [0.016, -5.022, 11.118], [-1.445, -2.529, 11.116], [-0.017, -10.069, 11.225], [-7.257, -10.794, 12.484], [-5.696, -8.36, 12.586], [-7.33, -5.895, 12.614], [-2.821, -8.458, 12.51], [-4.31, -5.828, 12.397], [-5.874, -13.418, 12.472], [-1.466, -5.838, 12.357], [-2.875, -3.376, 12.369], [-4.432, -10.955, 12.602], [0.02, -3.375, 12.362], [-1.524, -11.01, 12.476], [0.002, -8.28, 12.507], [-15.268, -22.275, 14.102], [-17.259, -23.991, 14.221], [-10.316, -20.927, 14.261], [-16.446, -27.152, 14.001], [-12.71, -23.006, 14.051], [-10.006, -23.567, 14.034], [-15.453, -19.587, 14.033], [-14.615, -25.061, 13.937], [-11.675, -25.648, 14.015], [-9.015, -16.064, 14.078], [-13.661, -27.638, 14.056], [-11.13, -18.346, 14.247], [-12.947, -20.354, 14.264], [-16.203, -20.995, 16.375], [-9.496, -17.853, 16.378], [-11.485, -19.847, 16.419], [-8.784, -20.659, 16.377], [-13.556, -21.815, 16.383], [-10.845, -22.539, 16.376], [-16.847, -28.376, 16.359], [-15.564, -23.764, 16.354], [-12.871, -24.502, 16.343], [-10.172, -25.207, 16.342], [-14.856, -26.446, 16.33], [-12.168, -17.108, 16.369], [-14.164, -19.073, 16.372], [-8.6, -14.812, 18.527], [-10.612, -16.748, 18.527], [-12.625, -18.685, 18.527], [-9.942, -19.46, 18.527], [-14.637, -20.621, 18.527], [-11.954, -21.396, 18.527], [-9.271, -22.17, 18.527], [-16.649, -22.558, 18.527], [-13.966, -23.332, 18.527], [-11.283, -24.107, 18.527], [-15.978, -25.268, 18.527], [-13.295, -26.043, 18.527], [-15.308, -27.979, 18.527], [-15.084, -22.17, 20.741], [-17.096, -24.107, 20.741], [-10.389, -21.009, 20.741], [-16.426, -26.818, 20.741], [-12.401, -22.945, 20.741], [-9.718, -23.72, 20.741], [-15.755, -19.46, 20.741], [-14.413, -24.881, 20.741], [-11.73, -25.656, 20.741], [-9.047, -16.361, 20.741], [-13.742, -27.592, 20.741], [-11.059, -18.298, 20.741], [-13.072, -20.234, 20.741]]}, "structure_relaxed_by_DFT": {"cell_angstrom": [[-8.72, -5.035, 0.0], [0.0, -10.069, 0.0], [0.0, 0.0, 26.241]], "elements": ["W", "W", "W", "W", "W", "W", "W", "W", "W", "W", "W", "W", "C", "C", "C", "C", "C", "C", "C", "C", "C", "C", "C", "C", "W", "W", "W", "W", "W", "W", "W", "W", "W", "W", "W", "W", "C", "C", "C", "C", "C", "C", "C", "C", "C", "C", "C", "C", "W", "W", "W", "W", "W", "W", "W", "W", "W", "W", "W", "W", "C", "C", "C", "C", "C", "C", "C", "C", "C", "C", "C", "C", "Ir", "Ir", "Ir", "Ir", "Ir", "Ir", "Ir", "Ir", "Ir", "Ir", "Ir", "Ir", "Ir", "Ir", "Ir", "Ir", "Ir", "Ir", "Ir", "Ir", "Ir", "Ir", "Ir", "Ir", "Ir", "Ir", "Ir", "Ir", "Ir", "Ir", "Ir", "Ir", "Ir", "Ir", "Ir", "Ir", "Ir", "Ir", "Ir", "Ir", "Ir", "Ir", "Ir", "Ir", "Ir", "Ir", "Ir", "Ir", "Ir", "Ir", "Ir", "Ir"], "positions_angstrom": [[-7.267, -12.587, 5.5], [-5.814, -10.07, 5.5], [-7.267, -7.552, 5.5], [-2.907, -10.07, 5.5], [-4.36, -7.552, 5.5], [-5.814, -5.035, 5.5], [-1.454, -7.552, 5.5], [-2.907, -5.035, 5.5], [-4.36, -2.518, 5.5], [-0.0, -5.035, 5.5], [-1.454, -2.518, 5.5], [-0.0, -0.0, 5.5], [-7.267, -10.908, 6.859], [-5.814, -8.391, 6.859], [-7.267, -5.874, 6.859], [-2.907, -8.391, 6.859], [-4.36, -5.874, 6.859], [-5.814, -3.357, 6.859], [-1.454, -5.874, 6.859], [-2.907, -3.357, 6.859], [-4.36, -10.908, 6.859], [-0.0, -3.357, 6.859], [-1.454, -0.839, 6.859], [-0.0, -8.391, 6.859], [-7.267, -12.586, 8.296], [-5.813, -10.069, 8.296], [-7.267, -7.552, 8.296], [-2.907, -10.069, 8.296], [-4.36, -7.552, 8.296], [-5.813, -5.034, 8.296], [-1.453, -7.552, 8.296], [-2.907, -5.034, 8.296], [-4.36, -2.517, 8.296], [0.0, -5.034, 8.296], [-1.453, -2.517, 8.296], [0.0, 0.0, 8.296], [-7.256, -10.892, 9.686], [-5.807, -8.39, 9.694], [-7.278, -5.871, 9.706], [-2.898, -8.413, 9.672], [-4.379, -5.874, 9.678], [-5.828, -3.356, 9.685], [-1.451, -5.876, 9.666], [-2.921, -3.354, 9.671], [-4.367, -10.91, 9.694], [0.016, -3.341, 9.677], [-1.448, -0.836, 9.692], [0.009, -8.408, 9.688], [-7.272, -12.54, 11.151], [-5.795, -10.054, 11.138], [-7.234, -7.54, 11.157], [-2.92, -10.1, 11.138], [-4.319, -7.57, 11.139], [-5.838, -5.033, 11.156], [-1.443, -7.569, 11.131], [-2.92, -5.037, 11.128], [-4.398, -12.593, 11.134], [0.013, -5.014, 11.142], [-1.464, -2.524, 11.146], [-0.008, -10.066, 11.19], [-7.246, -10.784, 12.478], [-5.697, -8.387, 12.488], [-7.29, -5.921, 12.561], [-2.828, -8.445, 12.405], [-4.357, -5.906, 12.32], [-5.877, -13.417, 12.42], [-1.456, -5.879, 12.275], [-2.955, -3.357, 12.317], [-4.405, -10.964, 12.553], [0.002, -3.347, 12.328], [-1.518, -10.948, 12.413], [0.037, -8.29, 12.42], [-15.278, -22.423, 13.995], [-17.069, -24.434, 13.983], [-10.347, -21.085, 14.192], [-16.328, -27.157, 14.008], [-12.622, -23.005, 13.986], [-9.9, -23.654, 13.921], [-15.427, -19.644, 13.948], [-14.443, -25.08, 13.926], [-11.688, -25.657, 13.986], [-9.05, -16.289, 13.997], [-13.548, -27.695, 13.973], [-10.929, -18.362, 14.101], [-12.852, -20.292, 14.094], [-16.133, -21.097, 16.254], [-9.365, -17.962, 16.225], [-11.399, -19.9, 16.285], [-8.756, -20.772, 16.277], [-13.471, -21.86, 16.254], [-10.783, -22.67, 16.264], [-16.778, -28.503, 16.247], [-15.488, -23.853, 16.232], [-12.799, -24.583, 16.236], [-10.091, -25.319, 16.231], [-14.788, -26.552, 16.235], [-12.085, -17.208, 16.253], [-14.089, -19.181, 16.248], [-8.526, -14.916, 18.392], [-10.539, -16.852, 18.392], [-12.551, -18.789, 18.392], [-9.868, -19.563, 18.392], [-14.563, -20.725, 18.392], [-11.88, -21.5, 18.392], [-9.197, -22.274, 18.392], [-16.576, -22.661, 18.392], [-13.893, -23.436, 18.392], [-11.21, -24.21, 18.392], [-15.905, -25.372, 18.392], [-13.222, -26.147, 18.392], [-15.234, -28.083, 18.392], [-15.01, -22.274, 20.606], [-17.023, -24.21, 20.606], [-10.315, -21.112, 20.606], [-16.352, -26.921, 20.606], [-12.327, -23.049, 20.606], [-9.644, -23.823, 20.606], [-15.681, -19.563, 20.606], [-14.34, -24.985, 20.606], [-11.657, -25.76, 20.606], [-8.974, -16.465, 20.606], [-13.669, -27.696, 20.606], [-10.986, -18.402, 20.606], [-12.998, -20.338, 20.606]]}, "notes_on_the_results": {"warnings": ["The ceramic's top, from which the height is taken, is at its highest C, and 0.29 Å above the bare face's. Of the atoms in its outer 1 Å, 8 of 12 C have risen by 0.13 to 0.29 Å. The rest have kept their heights within 0.1 Å.", "By PET-MAD's energies of known phases, these two would react, by 0.21 eV an atom. This is their contact before any new phase has grown."]}, "run_times": ["search of a film's placings with PET-MAD (124 atoms): 76 s on 16 vCPUs (AMD EPYC).", "r²SCAN+rVV10 relaxation of a slab, 5 runs (52 to 124 atoms): 50 to 1,344 s each on 16 vCPUs (AMD EPYC, Intel Xeon)."]}